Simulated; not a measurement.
{"formula": "Au2HfAl", "space_group": "Fm-3m", "property": "orbital make-up of the electronic states", "method": {"name": "r²SCAN, with Löwdin's projections of the states", "program": "our DFT code", "known_error": "In our tests on 61 crystals, our DFT code and VASP agreed within 0.05 eV on a centre and 1 point on a share nine times in ten, but another choice of orbitals often changes a share by 10 to 60% of itself, and typically moves a centre by 0.1 eV, or by 0.3 for an early metal's d and 0.7 for a metal's p."}, "notes": ["Our DFT code projects the states on free atoms' orbitals, made orthogonal by Löwdin's method, and our own script averages over energy, so counts and shares are approximate.", "A shell's centre is the mean energy of the middle 80% of its filled states, over all its element's atoms, and its marks are the means around their 10% and 90% points. Its count includes its share of the bonds, so a formally empty shell has one too.", "Energies are from the Fermi level, and states are counted down to −12 eV, or −17 for Hf 5d and Al 3p. A shell may have gaps between its marks, so its centre is a mean and needn't be a level. Weight in a distant band can pull a mark far out, and the centre too.", "Densities of states are of both spins, and are converged to about 5%, except beside narrow peaks and in dips. Those at the Fermi level are averaged over about 0.1 eV, so beside a steep edge they take in its tail.", "The rest of the states lies in shells that aren't named, such as most elements' outer s, or in no orbital, as between the atoms. Most metals' empty p shells aren't projected on, so their neighbours' counts and shares take in part of that weight.", "These states are calculated without spin–orbit coupling, which would split Au 5d and Hf 5d."], "values": {"filled_shells": {"Au 5d": {"electrons_per_atom": 9.5, "centre_eV": -5.87, "lower_mark_eV": -7.1, "upper_mark_eV": -4.2}, "Hf 5d": {"electrons_per_atom": 3.2, "centre_eV": -3.55, "lower_mark_eV": -7.3, "upper_mark_eV": -0.7}, "Al 3p": {"electrons_per_atom": 2.6, "centre_eV": -4.14, "lower_mark_eV": -7.9, "upper_mark_eV": -0.9}}, "states_at_the_fermi_level_per_eV_per_atom": 0.26, "mean_states_per_eV_per_atom_in_ranges_from_the_fermi_level": {"−1.5 to 0 eV": 0.34, "−0.3 to 0 eV": 0.24, "0 to 0.3 eV": 0.34, "0 to 1.5 eV": 0.57}, "shares_at_the_fermi_level_percent": {"Hf 5d": 46, "Al 3p": 20, "Au 5d": 11, "the rest": 22}, "states_at_the_fermi_level_per_eV_per_atom_of_its_element": {"Au 5d": 0.059, "Hf 5d": 0.48, "Al 3p": 0.21}}, "structure": {"cell": {"a": 6.573}, "sites": [["Au", "8c", 0.25, 0.25, 0.25], ["Hf", "4a", 0, 0, 0], ["Al", "4b", 0.5, 0.5, 0.5]], "relaxed_in": "r²SCAN", "starting_structure": "a calculated one from the Materials Project"}, "ground_state": {"method": "r²SCAN", "program": "our DFT code", "energy_above_hull_meV_per_atom": 49, "magnetic_order": "none"}, "notes_on_the_results": {"notes": ["Within 1.5 eV of the Fermi level the density of states, per eV and atom and averaged over about 0.1 eV, is highest (1.21) at +1.35 eV. Within 1.5 eV of the Fermi level it is lowest (0.23) at −0.20 eV."]}, "run_times": {"this_property": ["Our DFT code, r²SCAN single point with density of states (4 atoms, 9×9×9 k-mesh, 17×17×17 k-mesh for the density of states): 6 s on 4 vCPUs (AMD EPYC)."]}}